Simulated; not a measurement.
{"formula": "Hf3As2", "space_group": "Pnma", "property": "orbital make-up of the electronic states", "method": {"name": "r²SCAN, with Löwdin's projections of the states", "program": "our DFT code", "known_error": "In our tests on 61 crystals, our DFT code and VASP agreed within 0.05 eV on a centre and 1 point on a share nine times in ten, but another choice of orbitals often changes a share by 10 to 60% of itself, and typically moves a centre by 0.1 eV, or by 0.3 for an early metal's d and 0.7 for a metal's p."}, "notes": ["Our DFT code projects the states on free atoms' orbitals, made orthogonal by Löwdin's method, and our own script averages over energy, so counts and shares are approximate.", "A shell's centre is the mean energy of the middle 80% of its filled states, over all its element's atoms, and its marks are the means around their 10% and 90% points. Its count includes its share of the bonds, so a formally empty shell has one too.", "Energies are from the Fermi level, and states are counted down to −17 eV. A shell may have gaps between its marks, so its centre is a mean and needn't be a level. Weight in a distant band can pull a mark far out, and the centre too.", "Densities of states are of both spins, and are converged to about 5%, except beside narrow peaks and in dips. Those at the Fermi level are averaged over about 0.1 eV, so beside a steep edge they take in its tail.", "The rest of the states lies in shells that aren't named, such as most elements' outer s, or in no orbital, as between the atoms. Most metals' empty p shells aren't projected on, so their neighbours' counts and shares take in part of that weight.", "These states are calculated without spin–orbit coupling, which would split Hf 5d."], "structure": {"cell": {"a": 10.502, "b": 3.669, "c": 10.051}, "sites": [["Hf", "4c", 0.0438, 0.25, 0.1257], ["Hf", "4c", 0.2133, 0.25, 0.7958], ["Hf", "4c", 0.3725, 0.25, 0.0694], ["As", "4c", 0.3061, 0.25, 0.5012], ["As", "4c", 0.4687, 0.25, 0.8237]], "relaxed_in": "r²SCAN", "starting_structure": "a calculated one from the Materials Project"}, "values": {"filled_shells": {"Hf 5d": {"electrons_per_atom": 3.2, "centre_eV": -2.69, "lower_mark_eV": null, "upper_mark_eV": -0.6}, "As 4s": {"electrons_per_atom": 1.4, "centre_eV": -12.26, "lower_mark_eV": -13.0, "upper_mark_eV": -10.0}, "As 4p": {"electrons_per_atom": 3.7, "centre_eV": -4.35, "lower_mark_eV": -6.2, "upper_mark_eV": -2.7}}, "states_at_the_fermi_level_per_eV_per_atom": 0.4, "mean_states_per_eV_per_atom_in_ranges_from_the_fermi_level": {"−1.5 to 0 eV": 0.57, "−0.3 to 0 eV": 0.35, "0 to 0.3 eV": 0.55, "0 to 1.5 eV": 0.52}, "shares_at_the_fermi_level_percent": {"Hf 5d": 87, "As 4p": 6, "As 4s": 1, "the rest": 6}, "states_at_the_fermi_level_per_eV_per_atom_of_its_element": {"Hf 5d": 0.58, "As 4s": 0.009, "As 4p": 0.065}}, "ground_state": {"method": "r²SCAN", "program": "our DFT code", "energy_above_hull_meV_per_atom": 0, "magnetic_order": "none"}, "notes_on_the_results": {"notes": ["Part of Hf 5d lies far down, among the s bands, which pull its lower mark down to −7.9 eV, so that isn't given as a value.", "Within 1.5 eV of the Fermi level the density of states, per eV and atom and averaged over about 0.1 eV, is highest (1.11) at −1.35 eV. It stays above half of that from −1.88 to −0.78 eV, which reaches beyond those 1.5 eV. Within 1.5 eV of the Fermi level it is lowest (0.30) at −0.55 eV."]}, "run_times": {"this_property": ["Our DFT code, r²SCAN single point with density of states (20 atoms, 160 k-points, 882-point k-mesh for the density of states): 2.2 min on 16 vCPUs (AMD EPYC)."]}}